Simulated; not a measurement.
{"formula": "Ag2P3", "space_group": "C2/m", "property": "point defect", "of": {"defect": "interstitial H"}, "method": {"name": "r²SCAN supercell at one k-point, searched from several starting structures in PBEsol, corrected for its size, and set against HSE06's band edges", "program": "VASP 6.6.1, with our DFT code for the band edges and the permittivity, and pydefect 0.10.1 for the correction", "known_error": "Hydrogen's levels were 0.07 eV from measured ones on average in eight semiconductors; formation energies were 0.5 eV off for Schottky and Frenkel pairs, nearly all in halides, and a like calculation of neutral oxygen vacancies was 0.8 eV off."}, "notes": ["Charges from +1 to −1 were calculated, in a supercell of 50 atoms whose images lie 9.8 Å apart. There, at one mean-value k-point, away from Γ, VASP relaxed 14 defect structures with PBEsol, and then, with r²SCAN, the best at each charge that the defect held. A relaxation stops, often at its first step in the second functional, once it is predicted to gain under 4 meV more in the first or 8 meV in the second, and that gain is counted. One that runs out of steps may have up to 50 meV left. The size correction (after Kumagai and Oba) uses a static permittivity of 13.4 to 17.9 by axis.", "H₂ is taken as no richer than at 1000 K and 1 bar, and all else is at 0 K.", "Only its likeliest places were calculated, so a lower one may have been missed. Only the nearest neighbours are listed, so longer bonds may be left out."], "structure": {"cell": {"a": 5.984, "b": 14.839, "c": 4.681, "beta": 109.64}, "sites": [["Ag", "4e", 0.25, 0.25, 0], ["Ag", "4h", 0, 0.1007, 0.5], ["P", "4i", 0.32, 0, 0.0256], ["P", "8j", 0.1698, 0.3814, 0.6846]], "relaxed_in": "r²SCAN", "starting_structure": "a calculated one, made by putting other elements into a structure from the Materials Project or the Crystallography Open Database and relaxing it with the learned potential PET-OMat"}, "values": {"host_band_gap_eV": 1.02, "stable_charges": [1, 0], "transition_levels": [{"charges": "+1/0", "above_valence_band_eV": 1.0, "below_conduction_band_eV": 0.02, "kind": "shallow donor"}], "formation_energy_with_fermi_level_at_valence_band_top_eV": {"+1": 0.7, "0": 1.7, "-1": 2.92}, "formation_energy_with_fermi_level_in_mid_gap_eV": 1.21, "growth_for_these_energies": {"favours_the_defect": "most", "chemical_potentials_from_elements_at_0_K_eV": {"H": -0.71}, "in_equilibrium_with": ["H₂ gas at 1000 K and 1 bar"]}}, "ground_state": {"method": "r²SCAN", "program": "our DFT code", "energy_above_hull_meV_per_atom": 14, "magnetic_order": "none"}, "notes_on_the_results": {"notes": ["Aligned by the mean electrostatic potential, HSE06's valence-band top lies 0.35 eV below r²SCAN's, and its conduction-band bottom 0.06 eV above r²SCAN's, whose gap is 0.61 eV with the supercell's settings. Unless it is said below, a deep level stays put while those edges move, so its depth changes by that edge's shift.", "The level (+1/0) is shallow: no deeper state of its electron was found by a search that began in PBEsol, and a hydrogen-like model with a calculated band mass of 0.24 free-electron masses binds it by roughly 0.015 eV. No negative state was found to be stable in the gap (though the crossing (+1/−1) lies only 0.09 eV inside the conduction band).", "At a charge of +1, it has 1 P at 1.44 Å.", "At a charge of −1 it or the atoms near it can rearrange, but the best such structure that was found misses being stable by 0.20 eV where it comes nearest: it has 2 Ag at 1.82 to 1.87 Å.", "The remaining notes are on the crystal's structure and ground state.", "At its size, the gap in r²SCAN is typically 20 to 40% too narrow, by our tests, and can be under half the real one."]}, "run_times": {"this_property": ["Our DFT code, r²SCAN single point (10 atoms, 48 k-points): 8 s on 4 vCPUs (Intel Xeon Platinum 8488C).", "Our DFT code, HSE06 single point with band energies (10 atoms, 81 k-points, bands at 8 k-points): 2.7 min on 16 vCPUs (Intel Xeon).", "Our DFT code, r²SCAN single point with band energies (10 atoms, 108 k-points, bands at 4 k-points): 3 s on one H100 GPU.", "Our DFT code, r²SCAN DFPT Γ-point phonons, permittivity and Born charges with their ground state (10 atoms, 135 k-points, further k-points of its own for the field's response): 67 s on 16 vCPUs (AMD EPYC).", "pydefect, finite-size charge corrections, 14 runs: 2 to 3 s each on 4 vCPUs (AMD EPYC), summing to 33 s.", "Its runs, timed or not, include those on the perfect crystal, and any on an element, but not those behind its hull of competing phases."]}}